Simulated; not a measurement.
{"formula": "Ca5Mn4O9", "space_group": "Cm", "property": "phonon spectrum", "method": {"name": "harmonic phonons by finite displacements in r²SCAN+U", "program": "The DFT code for the forces and phonopy 4.13 for the interpolation, with our own scripts for the force constants and sums", "known_error": "In our tests of r²SCAN on magnetic insulators, mostly with a U, the highest optical frequency at Γ, without any longitudinal shift, was typically 1% from the measured one and at worst 35% (17 crystals), and the entropy, which lacks the spins' part, up to 22% too low (4)."}, "notes": ["The force constants are from frozen waves at 8 distinct wavevectors, on a superlattice that is at least 6 Å across.", "Its magnetic state has less symmetry than its space group, as has any distortion that comes with it, which can split modes, and where it makes two kinds of one named point, the softer is listed.", "The LO–TO splitting is from Born charges and ε∞ found by perturbation theory with PBEsol+U, on the crystal as relaxed in PBEsol+U, with a U of 3.9 eV on Mn, so the longitudinal modes and the highest frequency are less sure than the rest.", "The optical frequencies at Γ are without the shift of the longitudinal modes.", "On a superlattice under 10 Å across the displacements may be off by 5% or more, since it has few of the long waves on which they rest.", "The sums over the modes are given whether or not the crystal survives to each temperature, and leave out anharmonicity, thermal expansion and the spins' part.", "An instability between the calculated wavevectors could be missed, as could a weak one to a uniform strain.", "The Debye temperature is that of a Debye spectrum with the same mean frequency, and can lie far from the usual one, which rests on the sound waves.", "The dispersion's lines are in the reciprocal axes of the conventional cell, and run from Γ up to the wave that doubles the primitive cell. A point with * is interpolated, which is least sure for the lowest branches, and can make a real mode imaginary. At ζ = 0 the longitudinal modes have their shift for that direction. On a superlattice under 10 Å across, a low mode with * can be off by half or more, as one was in our test of HfVGe. The moments make some equivalent directions unlike. Each line is only one of those, and its indices don't say which.", "Wavevectors q are in the reciprocal axes of the conventional cell.", "The remaining notes are on the crystal's structure and ground state.", "In our tests on oxides of divalent Mn or Ni, the gap in r²SCAN with a U was mostly too narrow, by up to 1.8 eV.", "r²SCAN+U can choose the wrong magnetic order, or give one to a crystal that really has none."], "caution": "The crystal's structure or ground state is in some doubt; see the notes after the results.", "structure": {"cell": {"a": 16.954, "b": 3.287, "c": 9.811, "beta": 124.94}, "sites": [["Ca", "2a", 0, 0, 0], ["Ca", "2a", 0.0028, 0, 0.6568], ["Ca", "2a", 0.3289, 0, 0.6568], ["Ca", "2a", 0.3364, 0, 0.3233], ["Ca", "2a", 0.6697, 0, 0.9921], ["Mn", "2a", 0.0048, 0, 0.3268], ["Mn", "2a", 0.3333, 0, 0.9914], ["Mn", "2a", 0.6666, 0, 0.6567], ["Mn", "2a", 0.667, 0, 0.3265], ["O", "2a", 0.1632, 0, 0.4864], ["O", "2a", 0.1682, 0, 0.1658], ["O", "2a", 0.1711, 0, 0.8216], ["O", "2a", 0.5008, 0, 0.8263], ["O", "2a", 0.5027, 0, 0.17], ["O", "2a", 0.5064, 0, 0.4909], ["O", "2a", 0.829, 0, 0.8292], ["O", "2a", 0.8309, 0, 0.4881], ["O", "2a", 0.8383, 0, 0.1536]], "relaxed_in": "r²SCAN+U (U = 1.7 eV on Mn)", "starting_structure": "a calculated one from the Materials Project"}, "values": {"has_imaginary_modes": false, "highest_frequency_cm-1": 573, "optical_frequencies_at_gamma_cm-1": [101, 113, 116, 119, 123, 130, 132, 146, 149, 154, 160, 169, 176, 181, 191, 195, 214, 223, 241, 248, 252, 266, 272, 276, 287, 289, 293, 294, 296, 300, 303, 310, 311, 312, 320, 323, 331, 335, 344, 347, 359, 380, 391, 417, 425, 445, 461, 503, 514, 527, 540], "highest_longitudinal_frequency_at_gamma_cm-1": 562, "frequencies_at_zone_boundary_cm-1": {"q = (0, 0, 1/2)": [72, 74, 75, 78, 112, 123, 127, 132, 135, 143, 147, 150, 168, 175, 178, 178, 187, 191, 192, 200, 204, 215, 234, 246, 256, 262, 272, 287, 289, 291, 298, 301, 306, 307, 317, 322, 324, 331, 335, 340, 347, 355, 359, 365, 381, 417, 429, 465, 485, 494, 500, 507, 548, 562], "q = (1, 0, 1/2)": [75, 78, 78, 79, 110, 121, 124, 130, 143, 147, 150, 153, 160, 164, 168, 172, 175, 184, 196, 198, 199, 221, 240, 246, 268, 272, 283, 287, 290, 292, 296, 299, 307, 310, 315, 320, 321, 331, 336, 344, 347, 352, 359, 365, 371, 418, 425, 466, 487, 496, 500, 507, 535, 573], "q = (1, 0, 0)": [88, 89, 92, 96, 101, 120, 124, 129, 131, 143, 146, 164, 166, 168, 171, 180, 181, 186, 190, 191, 205, 216, 224, 237, 251, 270, 272, 289, 291, 298, 298, 306, 308, 313, 321, 324, 327, 331, 334, 339, 347, 349, 357, 359, 374, 408, 454, 465, 477, 488, 518, 520, 528, 542], "q = (1/2, 1/2, 0)": [112, 123, 135, 142, 149, 152, 153, 159, 164, 171, 173, 194, 195, 211, 216, 217, 222, 226, 236, 238, 245, 251, 258, 261, 283, 295, 298, 307, 310, 315, 321, 324, 326, 329, 332, 334, 339, 346, 356, 360, 366, 371, 379, 381, 386, 404, 416, 419, 428, 439, 444, 474, 492, 506], "q = (1/2, 1/2, 1/2)": [116, 127, 135, 139, 146, 151, 157, 160, 163, 175, 179, 189, 194, 201, 217, 220, 222, 228, 231, 237, 244, 249, 259, 264, 283, 297, 300, 305, 309, 313, 319, 322, 324, 333, 337, 339, 345, 350, 355, 357, 362, 366, 370, 378, 388, 398, 401, 408, 444, 459, 466, 476, 480, 493]}, "dispersion_cm-1": {"(ζ, 0, 0)": {"ζ = 0": [0, 0, 0, 101, 115, 116, 119, 126, 131, 133, 146, 149, 155, 160, 169, 181, 188, 191, 196, 214, 223, 244, 251, 258, 266, 272, 276, 288, 290, 293, 295, 298, 300, 310, 311, 312, 320, 323, 331, 335, 344, 347, 359, 373, 391, 417, 425, 445, 456, 500, 514, 527, 539, 556], "ζ = 1/2*": [50, 51, 83, 98, 109, 116, 124, 129, 130, 134, 143, 149, 158, 164, 171, 178, 185, 191, 201, 204, 217, 230, 239, 252, 256, 266, 272, 287, 290, 294, 297, 299, 308, 309, 319, 320, 323, 331, 332, 341, 346, 348, 359, 360, 378, 417, 437, 447, 486, 494, 503, 524, 534, 553], "ζ = 1": [88, 89, 92, 96, 101, 120, 124, 129, 131, 143, 146, 164, 166, 168, 171, 180, 181, 186, 190, 191, 205, 216, 224, 237, 251, 270, 272, 289, 291, 298, 298, 306, 308, 313, 321, 324, 327, 331, 334, 339, 347, 349, 357, 359, 374, 408, 454, 465, 477, 488, 518, 520, 528, 542]}, "(0, ζ, 0)": {"ζ = 0": [0, 0, 0, 101, 113, 117, 120, 124, 131, 139, 146, 149, 154, 164, 169, 176, 181, 191, 210, 214, 223, 241, 248, 252, 266, 275, 276, 287, 293, 294, 296, 299, 303, 310, 311, 312, 318, 322, 326, 335, 343, 345, 355, 380, 391, 417, 425, 445, 461, 503, 514, 527, 540, 548], "ζ = 1/2*": [114, 122, 132, 140, 148, 152, 158, 159, 164, 172, 178, 186, 199, 207, 212, 215, 226, 227, 232, 242, 249, 254, 256, 259, 282, 295, 299, 306, 311, 314, 316, 323, 326, 327, 333, 335, 342, 351, 354, 361, 368, 372, 372, 382, 386, 403, 417, 420, 428, 439, 444, 472, 492, 507], "ζ = 1": [88, 89, 92, 96, 101, 120, 124, 129, 131, 143, 146, 164, 166, 168, 171, 180, 181, 186, 190, 191, 205, 216, 224, 237, 251, 270, 272, 289, 291, 298, 298, 306, 308, 313, 321, 324, 327, 331, 334, 339, 347, 349, 357, 359, 374, 408, 454, 465, 477, 488, 518, 520, 528, 542]}, "(0, 0, ζ)": {"ζ = 0": [0, 0, 0, 102, 116, 118, 120, 126, 130, 132, 147, 150, 155, 160, 169, 180, 183, 191, 195, 220, 227, 241, 250, 257, 266, 272, 276, 289, 291, 293, 296, 299, 301, 310, 311, 312, 317, 322, 331, 331, 344, 347, 359, 377, 391, 417, 423, 445, 460, 502, 514, 525, 539, 554], "ζ = 1/4*": [39, 39, 77, 96, 105, 113, 123, 128, 132, 139, 145, 150, 159, 168, 172, 181, 186, 192, 198, 209, 221, 231, 245, 251, 259, 265, 272, 286, 289, 290, 297, 299, 304, 309, 311, 318, 322, 331, 332, 339, 347, 356, 359, 368, 383, 411, 437, 449, 474, 492, 511, 518, 544, 558], "ζ = 1/2": [72, 74, 75, 78, 112, 123, 127, 132, 135, 143, 147, 150, 168, 175, 178, 178, 187, 191, 192, 200, 204, 215, 234, 246, 256, 262, 272, 287, 289, 291, 298, 301, 306, 307, 317, 322, 324, 331, 335, 340, 347, 355, 359, 365, 381, 417, 429, 465, 485, 494, 500, 507, 548, 562]}}, "density_of_states": {"bin_width_cm-1": 40, "percent_of_modes": [0, 1, 5, 12, 10, 10, 9, 15, 13, 8, 5, 5, 4, 2, 0]}, "mean_frequency_cm-1": 283, "mean_frequency_by_element_cm-1": {"Ca": 255, "Mn": 167, "O": 350}, "debye_temperature_of_the_mean_frequency_K": 543, "widest_gap_cm-1": 0, "zero_point_energy_meV_per_atom": 52.6, "vibrational_free_energy_meV_per_atom": {"50 K": 53, "100 K": 51, "200 K": 42, "298 K": 23, "600 K": -71, "1000 K": -255}, "vibrational_entropy_J_per_K_mol_atoms": {"50 K": 0.8, "100 K": 4.5, "200 K": 13.8, "298 K": 21.6, "600 K": 37.5, "1000 K": 49.9}, "isochoric_heat_capacity_J_per_K_mol_atoms": {"50 K": 2.5, "100 K": 9.0, "200 K": 17.7, "298 K": 21.1, "600 K": 23.9, "1000 K": 24.5}, "isochoric_specific_heat_at_298_K_J_per_g_K": 0.673, "mean_on_site_force_constant_N_per_m": {"Ca": 171, "Mn": 105, "O": 124}, "rms_displacement_along_one_axis_at_298_K_Å": {"Ca": 0.07, "Mn": 0.085, "O": 0.08}, "rms_displacement_along_one_axis_at_0_K_Å": {"Ca": 0.044, "Mn": 0.046, "O": 0.058}, "rms_displacement_by_axis_at_298_K_Å": {"Ca": {"a": 0.072, "b": 0.068, "c": 0.071}, "Mn": {"a": 0.081, "b": 0.089, "c": 0.082}, "O": {"a": 0.08, "b": 0.081, "c": 0.079}}}, "ground_state": {"method": "r²SCAN+U", "program": "dft", "energy_above_hull_meV_per_atom": 24, "magnetic_order": "antiferromagnetic"}, "notes_on_the_results": {"notes": ["The zone's boundary is listed only where a wave doubles the cell. The softest mode there has 52% of its kinetic energy on Mn, 30% on Ca and 18% on O, and moves the atoms mostly along b. Mn moves furthest.", "The spectrum has no gap wider than 6 cm⁻¹.", "The forces are those of its calculated antiferromagnetic order at 0 K.", "The remaining notes are on the crystal's structure and ground state.", "In its magnetic order, a distortion shifts atoms by up to 0.02 Å, which is averaged out in the structure that is given."]}, "run_times": {"this_property": ["r²SCAN+U single point, 487 runs (spin-polarised): from 18 s (36 atoms, 48 k-points) to 95 s (72 atoms, 24 k-points) on 16 vCPUs, summing to 6.3 h.", "PBEsol+U single point, 2 runs (36 atoms, spin-polarised): 24 s (36 k-points) and 52 s (96 k-points) on 16 vCPUs (AMD EPYC).", "PBEsol+U relaxation (36 atoms, 36 k-points, spin-polarised, 5 steps): 56 s on 16 vCPUs (AMD EPYC).", "PBEsol+U single point with band energies, 2 runs (36 atoms, 96 k-points, spin-polarised): 89 s (bands at 29 k-points) and 3.0 min (bands at 116 k-points) on 16 vCPUs (AMD EPYC).", "PBEsol+U DFPT permittivity and Born charges with their ground state (36 atoms, 36 k-points, further k-points of its own for the field's response, spin-polarised): 2.1 min on 16 vCPUs (AMD EPYC).", "phonopy, phonon spectrum and thermal properties from given force constants (18 atoms): 8 s on 4 vCPUs (AMD EPYC).", "phonopy, phonon density of states from given force constants (18 atoms): 4 s on 4 vCPUs (AMD EPYC).", "phonopy, phonon dispersion from given force constants (18 atoms): 2 s on 4 vCPUs (AMD EPYC).", "Together these used 103 vCPU-hours."]}}